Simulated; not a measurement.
{"formula": "TlAlSiO4", "space_group": "Pnma", "property": "refractive index and optical absorption", "method": {"name": "r²SCAN by independent particles, moved to HSE06's gap, without excitons, local fields, phonons or spin–orbit coupling", "program": "dft", "known_error": "In our tests on 54 crystals with direct gaps over 1.2 eV, it missed the refractive index measured below the gap by 3% on average, while Abbe numbers were about a quarter too high, and absorption near the edge was often only half the measured."}, "notes": ["If p, d or f levels of Tl form a band edge, spin–orbit coupling mixes them, which can brighten a weak or forbidden transition, though not one that parity forbids, and can shrink the spread between polarisations.", "The onsets share the error of HSE06's gap. In our tests on 56 compounds of Tl, Pb or Bi, HSE06 without spin–orbit coupling missed the measured gap by 0.5 eV on average, and was usually too wide.", "The remaining notes are on the crystal's structure and ground state.", "The gap in r²SCAN is typically 20 to 30% too narrow, by our tests.", "With spin–orbit coupling a gap in r²SCAN is usually too narrow, so it needn't be nearer the real one than the gap without."], "caution": "Some of these results are doubtful; see the notes after them.", "values": {"refractive_index_at_long_wavelengths": 1.76, "electronic_permittivity": 3.11, "refractive_index_at_589_nm": 1.79, "refractive_index_at_589_nm_by_polarisation": {"along a": 1.81, "along b": 1.78, "along c": 1.79}, "birefringence_at_long_wavelengths": 0.03, "birefringence_at_589_nm": 0.034, "abbe_number": 36, "onset_of_direct_absorption_at_1_per_μm_eV": 5.41, "onset_above_band_gap_eV": 0.59, "onset_of_direct_absorption_at_10_per_μm_eV": 5.9, "direct_absorption_at_589_nm_per_μm": 0, "efficiency_of_an_ideal_solar_cell_0.5_μm_thick_by_direct_absorption_percent": 0.0}, "measured": ["Measured on TlAlSiO4 (phase not stated): refractive index 1.755 (at 589 nm, least principal value).", "Measured on TlAlSiO4 (phase not stated): refractive index 1.78 (at 589 nm, middle principal value)."], "structure": {"cell": {"a": 8.198, "b": 5.408, "c": 9.51}, "sites": [["Tl", "4c", 0.009, 0.25, 0.1834], ["Al", "4c", 0.3079, 0.25, 0.9124], ["Si", "4c", 0.2087, 0.25, 0.5731], ["O", "4c", 0.0148, 0.25, 0.562], ["O", "4c", 0.269, 0.25, 0.734], ["O", "8d", 0.2146, 0.5075, 0.9932]], "relaxed_in": "r²SCAN", "starting_structure": "a measured one from the Crystallography Open Database"}, "ground_state": {"method": "r²SCAN", "program": "dft", "energy_above_hull_meV_per_atom": 0, "magnetic_order": "none"}, "notes_on_the_results": {"notes": ["Every transition is moved up by 0.87 eV, which makes the least direct gap 4.87 eV, as in HSE06. The band gap in HSE06 is 4.82 eV, and without phonons nothing is absorbed between the two.", "The transition across r²SCAN's least direct gap, at Γ, is weak: its Kane energy 2|p|²/m is 0.01 eV, as a mean over polarisations (0.00 along a, 0.04 along b and 0.00 along c). That is summed over the 3 transitions within about 0.03 eV of the lowest. The first transition at that point whose mean Kane energy is 1 eV or more lies 0.59 eV higher.", "Direct absorption that is under 1 per μm, but can still matter in a thick piece, begins at the least direct gap of 4.87 eV.", "Some polarisation reaches 1 per μm at 5.34 eV, and at 5.70 eV all of them do, a spread of 0.36 eV. By axis, it is first reached at 5.34 eV along a, 5.70 eV along b and 5.56 eV along c.", "Up to 12 eV, the mean ε₂, smoothed, has a peak of 4.7 at 8.0 eV.", "Spin–orbit coupling, which is left out, narrows the least direct gap by 0.21 eV, and may move the onsets by as much.", "The remaining notes are on the crystal's structure and ground state.", "The crystal's relaxation began in space group P2_1/c with 28 atoms in the primitive cell, and ended within 0.03 Å of the higher symmetry of space group Pnma.", "Learned potentials relaxed some other structures of this formula and put them higher, and DFT didn't calculate them, so one may still be lower."]}, "run_times": {"this_property": ["HSE06 single point with band energies (28 atoms, 18 k-points, bands at 6 k-points): 31 s on 16 vCPUs (AMD EPYC).", "r²SCAN single point with independent-particle optics, 2 runs (28 atoms, 40 k-points): 40 s (1 k-point for the optics, 50 empty bands) and 20 min (88 empty bands) on 4 vCPUs (AMD EPYC).", "Together these used 90 vCPU-minutes."]}}